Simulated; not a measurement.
{"material": "amorphous Fe₇₁W₁₅B₁₄", "nominal_atomic_percent": {"B": 14.0, "Fe": 71.0, "W": 15.0}, "how_its_cells_were_made": "The learned potential PET-OMat-S 1.0 cooled 4 melts of about 100 atoms (starting temperature 3400 to 4000 K) at 94 to 110 K/ps, with its pressure corrected to DFT's, to 45% of their starting temperature, and then to 300 K in a few ps. VASP, in r²SCAN at one k-point, with collinear spin from a ferromagnetic start, then relaxed each glass's atoms and volume at 0 K. So fast a quench leaves more disorder than a real glass has, and the composition may really crystallise or unmix.", "cell": "Number 4 of 4. One cell's values scatter about the glass's.", "atoms_in_the_cell": {"B": 14, "Fe": 71, "W": 15}, "structure": {"method": "A learned potential's quench, relaxed in r²SCAN by VASP.", "cubic_cell_side_angstrom": 10.521, "positions_angstrom": {"B": [[2.44, 8.73, 8.96], [3.05, 5.22, 8.92], [5.61, 2.57, 0.54], [0.94, 2.03, 8.31], [4.88, 7.91, 1.76], [5.45, 9.15, 5.89], [4.27, 1.41, 5.45], [5.67, 0.71, 0.49], [9.15, 0.78, 5.16], [7.97, 7.89, 6.83], [8.31, 6.24, 10.32], [5.42, 2.39, 4.25], [1.01, 3.21, 4.62], [7.96, 3.66, 8.96]], "Fe": [[2.33, 2.04, 9.71], [4.94, 5.91, 9.17], [1.53, 8.87, 0.45], [10.33, 0.86, 7.07], [3.73, 1.84, 1.09], [6.79, 8.36, 4.46], [3.95, 1.06, 3.39], [1.89, 1.23, 5.18], [2.48, 7.76, 4.7], [5.56, 0.51, 6.94], [6.35, 6.31, 2.87], [3.83, 9.85, 1.53], [4.18, 8.17, 10.14], [10.11, 5.94, 9.53], [9.98, 3.84, 3.01], [3.18, 7.16, 7.68], [8.84, 10.43, 8.99], [7.43, 5.78, 8.51], [1.56, 0.69, 1.19], [10.15, 1.77, 9.88], [10.07, 9.97, 1.81], [6.19, 9.83, 9.45], [8.2, 10.38, 3.51], [8.67, 5.95, 1.79], [9.31, 6.31, 7.13], [9.64, 8.0, 0.42], [6.13, 9.54, 2.1], [6.4, 1.5, 2.32], [2.66, 4.59, 1.5], [0.62, 7.83, 8.67], [7.43, 1.93, 10.23], [4.92, 3.67, 2.4], [2.24, 6.61, 10.11], [7.64, 2.2, 4.62], [3.32, 10.41, 9.9], [2.93, 1.23, 7.35], [0.6, 7.14, 5.84], [4.56, 5.97, 1.05], [0.94, 10.4, 9.09], [5.21, 5.24, 6.84], [5.57, 2.74, 6.4], [2.27, 2.76, 3.03], [3.65, 10.0, 5.46], [4.48, 8.71, 3.67], [9.02, 7.95, 5.02], [8.31, 8.08, 8.93], [8.88, 1.74, 1.69], [7.87, 10.1, 0.66], [6.0, 3.68, 8.61], [2.84, 5.54, 5.77], [7.8, 1.78, 7.76], [3.49, 3.33, 5.01], [7.45, 3.72, 2.61], [0.0, 4.75, 5.64], [3.57, 3.69, 7.75], [9.88, 3.65, 8.09], [7.07, 6.38, 5.83], [1.46, 3.15, 6.72], [8.21, 8.19, 2.5], [9.74, 2.67, 5.67], [0.54, 5.73, 1.25], [6.03, 4.47, 4.58], [1.27, 4.08, 9.7], [4.07, 3.91, 10.25], [4.13, 9.46, 7.8], [5.94, 0.29, 4.53], [4.0, 5.73, 3.55], [10.51, 9.7, 4.94], [9.78, 8.91, 7.23], [0.82, 2.93, 1.21], [4.75, 7.15, 5.46]], "W": [[6.65, 7.5, 0.32], [1.71, 9.36, 6.73], [7.73, 10.08, 6.33], [6.65, 4.68, 0.38], [4.9, 1.6, 9.05], [10.5, 1.41, 3.51], [9.2, 3.99, 0.29], [2.67, 7.4, 2.06], [0.14, 7.71, 3.03], [1.39, 5.4, 3.67], [1.93, 9.81, 3.26], [7.8, 4.11, 6.59], [5.92, 7.81, 7.79], [1.23, 5.5, 7.69], [8.7, 5.64, 4.22]]}}, "density": {"method": "The volume that VASP's r²SCAN gave after the learned potential's quench.", "known_error": "Against 31 measured amorphous metals it was 3% high on average, and its root-mean-square error in a change was 9%.", "g_per_cm3": 9.8}}